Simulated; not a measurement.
{"subject": "Diffusion of one Co adatom on Ru(0001) with Bi in a quarter of its top layer", "series": ["Adatoms on Ru(0001) with Bi in a quarter of its top layer, in which the adatom changes", "Co adatoms on Ru(0001), with a solute in a quarter of its top layer, in which the solute changes"], "substrate": "The cell has Bi₄Ru₆₀ and one adatom, in 10.76 × 10.76 Å at 60°, and is 21.9 Å high. It was cut from the hcp crystal (a = 2.691 Å in PBEsol, and r²SCAN+rVV10's c/a of 1.577), with close-packed rows along x, and its lowest 32 atoms are held. The added element's arrangement is a chosen model, p(2×2), and wasn't compared with others, such as mixed, clustered or misfitted ones. The clean slab was relaxed in each semilocal method, also from one random shake, after which it distorted by up to 0.17 Å in RPBE (which lowers the cell by 0.04 eV). Each method keeps its own lowest structure, and the others' began from r²SCAN+rVV10's. No other reconstruction was tried, whatever the real face does.", "method": {"PBEsol": "Plane-wave PAW in the DFT code, with a cutoff of 420 eV (the middle of a smooth one), 3 × 3 k-points centred on Γ, Gaussian smearing of 0.15 eV extrapolated to zero, and a dipole correction. Spin is collinear, with a free moment. Each site and saddle is converged to 0.03 eV/Å on DFT's own forces, and each saddle's DFT curvature along its path is negative or nearly zero, unless a doubt says otherwise. Forces had an SCF tolerance of 1e-6 eV an atom, which is looser than the default. Each energy had the default, and the program's search for lower electronic states. In a magnetic slab that search keeps the order of the slab's moments.", "r²SCAN+rVV10": "Converged in the same way at its own lattice constant (+0.2%), with a cutoff of 510 eV. Its points began at PBEsol's, and it had no search of its own for other sites or paths.", "RPBE": "Converged in the same way at its own lattice constant (+1.6%), with a cutoff of 420 eV. Its points began at PBEsol's, and it had no search of its own for other sites or paths.", "search": "The learned potential PET-OMat-S v1.0.0, corrected to this case's 29 PBEsol points, proposed the structures. From 9 unlike places it found 3 sites and traced 1 path between sites, and 5 exchanges with one surface atom, of which DFT followed the lowest if it came within about 0.6 eV of the hops. Every energy here is DFT's, but which sites a saddle joins, and the stability of each point in other directions, rest on that corrected potential.", "left_out": "The energies have no zero-point or thermal part, and no spin–orbit coupling. The cell is neutral, and the surface has no defects but those named."}, "known_errors": ["No measurement on a strained, capped, alloyed or partly covered metal was compared. Against 87 measured barriers on flat faces, mostly of metals, r²SCAN+rVV10's median error is 26% (0.08 eV), more often too high than too low, which misses our mark of 20%. Between cases that share an adatom or a substrate and differ by over 0.1 eV, it has the right order in 169 of 186 pairs, with a mean error of 47% of the mean difference. The measurements have errors too, and those of different laboratories sometimes differ severalfold. On the 67 that all three have, the median errors are 25% in r²SCAN+rVV10, 26% in PBEsol and 19% in RPBE.", "Against 26 measured adsorption energies of metal atoms, nearly all on metals, r²SCAN+rVV10's median error is 26% (0.53 eV; always guessing the measured median gives 15%), and it binds too strongly in 21. That misses our mark of 10%.", "A harder search from other starts, begun on another potential, was made for 24 random cases of this sort. It changed none of 31 barriers by over 0.03 eV, and 2 more had a value in only one of the searches. Rearranged structures are only met by chance, and it met one over 0.1 eV below the usual search's lowest in 1 of those cases. In one its lowest site was 1.6 eV (20%) higher.", "In 15 random cases on flat metals, two more layers with a finer k-mesh and more vacuum changed barriers by a mean of 0.01 eV (2% of their mean size) and at most 0.03 eV, and adsorption energies by a mean of 0.04 eV (1% or less of their mean size) and at most 0.14 eV. In 1 case the larger cell gave no barrier. In one more the two cells' lowest sites were unlike structures, 2.8 eV apart.", "In 11 random cases on flat metals, a wider cell changed barriers by a mean of 0.01 eV (3% of their mean size) and at most 0.07 eV, and adsorption energies by a mean of 0.04 eV (1% of their mean size) and at most 0.11 eV. In one more the two cells' lowest sites were unlike structures, 1.1 eV apart."], "meanings": "An adsorption energy is from the clean slab and the free atom, and is negative where the atom binds. A barrier for hopping is the highest saddle on the lowest route that was found from the adatom's lowest site to a copy of it, less that site's energy. A structure counts as rearranged, and not as a site, if an atom of the slab has left its place, or if the adatom lies over 2 Å below where it would touch the slab from above (by covalent radii). In an exchange the adatom takes a surface atom's place, and that atom becomes the adatom. Its barrier also counts from the lowest site.", "doubts": ["Some of these results are doubtful; see the notes after them."], "energies_eV": {"barrier for hopping, in the easiest direction": {"PBEsol": 0.953, "r²SCAN+rVV10": 0.806, "RPBE": 0.844}, "barrier for exchange with a surface atom": {"PBEsol": 0.755, "r²SCAN+rVV10": 0.68, "RPBE": 0.601}, "adsorption energy": {"PBEsol": -4.427, "r²SCAN+rVV10": -3.56, "RPBE": -3.149}, "energy after an exchange, from the adatom's lowest site": {"PBEsol": -2.331}, "adsorption energy in the rearranged structure": {"PBEsol": -6.758}}, "agreement_between_methods": ["The barrier for hopping spans 0.147 eV among these 3 methods, or 17% of their mean size.", "The adsorption energy spans 1.278 eV among these 3 methods, or 34% of their mean size.", "Of the easiest hop and exchange, exchange is lower in PBEsol, r²SCAN+rVV10 and RPBE.", "They agree on the sign of each energy that more than one of them gives."], "rates_per_second": {"about": "At 25, 100, 250 and 400 °C, for crossing one copy of that saddle from the site that its barrier counts from, by transition-state theory with no tunnelling or recrossing. Every method takes PBEsol's prefactors, which treat the adatom alone, on a held slab, as a quantum harmonic oscillator. The prefactors haven't been checked against measurements, and an error of 0.1 eV in a barrier changes a rate 49-fold at 25 °C and 5.6-fold at 400 °C.", "hopping, in the easiest direction": {"prefactor": "5.5e12, 5.4e12, 5.4e12, 5.4e12 (from vibrations of 3.8, 3.8 and 6.4 THz at the site, and 2.4 and 7.0 THz across the saddle)", "PBEsol": "4.3e-4, 7.3e-1, 3.6e3, 4.0e5", "r²SCAN+rVV10": "1.3e-1, 7.1e1, 9.3e4, 5.0e6", "RPBE": "3.0e-2, 2.2e1, 4.0e4, 2.6e6", "fastest_over_slowest": "3.1e2, 97, 26, 13"}, "exchange with a surface atom": {"prefactor": "5.5e12, 5.4e12, 5.4e12, 5.4e12 (assumed to be that for hopping in the easiest direction, so these rates may be tenfold off or more)", "PBEsol": "9.5e-1, 3.5e2, 2.9e5, 1.2e7", "r²SCAN+rVV10": "1.8e1, 3.6e3, 1.5e6, 4.4e7", "RPBE": "3.8e2, 4.2e4, 8.8e6, 1.7e8", "fastest_over_slowest": "4.0e2, 1.2e2, 30, 14"}}, "routes_in_PBEsol": {"barrier for hopping, in the easiest direction": "Routes of this height span the whole plane. On the corrected potential one of them has 2 moves, of 3.1 and 3.1 Å, and advances by (5.4, 0.0) Å.", "barrier for exchange with a surface atom": "On the corrected potential the Bi atom that is pushed out ends 3.7 Å from where the adatom was."}, "sites_and_saddles_in_PBEsol": {"lowest site": {"place": "an hcp hollow (above an atom of the second layer)", "nearest_neighbours_A": "3 Ru at 2.33", "height_over_the_clean_slab's_outermost_atom_A": 0.68, "most_displaced_atom_of_the_slab": "Bi, by 0.17 Å", "adatom's_Bader_charge_e": 0.02, "adatom's_Hirshfeld_moment_muB": 1.57, "cell's_moment_muB": 2.17, "change_in_the_work_function_eV": -0.16, "atoms_around_the_adatom_A": "Co 0.00 0.00 0.00; Ru -1.43 -0.83 -1.64; Ru 0.00 1.66 -1.64; Ru 1.44 -0.83 -1.64; Bi -2.72 1.57 -0.51; Bi 0.00 -3.15 -0.51; Bi 2.73 1.57 -0.52; Ru 0.00 0.00 -3.69"}, "saddle of the hop": {"energy_over_the_lowest_site_eV": 0.953, "place": "the site atop an atom", "nearest_neighbours_A": "1 Ru at 2.17", "height_over_the_clean_slab's_outermost_atom_A": 1.02, "most_displaced_atom_of_the_slab": "Bi, by 0.24 Å", "adatom's_Bader_charge_e": 0.07, "adatom's_Hirshfeld_moment_muB": 1.46, "cell's_moment_muB": 1.37, "change_in_the_work_function_eV": -0.18, "adatom's_rough_share_of_the_motion_along_the_path": 0.95, "atoms_around_the_adatom_A": "Co 0.00 0.00 0.00; Ru 0.01 0.01 -2.17; Bi -1.19 2.40 -0.80; Bi 1.49 -2.23 -0.80; Ru -2.60 0.13 -1.94; Ru -1.18 -2.32 -1.94; Ru 1.42 2.31 -1.97; Ru 2.71 0.07 -1.97"}, "saddle of the exchange": {"energy_over_the_lowest_site_eV": 0.755, "nearest_neighbours_A": "2 Ru at 2.25, 1 Bi at 2.49", "height_over_the_clean_slab's_outermost_atom_A": 0.47, "most_displaced_atom_of_the_slab": "Bi, by 1.20 Å, with its neighbours 1 Co at 2.49, 2 Ru at 2.70, 1 Ru at 3.14, 1 Ru at 3.15 Å", "adatom's_Bader_charge_e": 0.05, "adatom's_Hirshfeld_moment_muB": 1.3, "cell's_moment_muB": 1.56, "change_in_the_work_function_eV": -0.03, "adatom's_rough_share_of_the_motion_along_the_path": 0.53, "atoms_around_the_adatom_A": "Co 0.00 0.00 0.00; Ru -1.47 0.84 -1.48; Ru 1.47 0.84 -1.48; Bi 0.00 -2.48 0.29; Ru -2.47 -1.56 -1.43; Ru 2.47 -1.57 -1.43; Ru 0.00 3.08 -1.42; Ru -1.32 -0.79 -3.51; Ru 1.32 -0.79 -3.51; Ru 0.00 1.56 -3.51; Bi -2.67 3.14 -0.24; Bi 2.67 3.14 -0.24"}, "end of the exchange": {"energy_over_the_lowest_site_eV": -2.331, "nearest_neighbours_A": "1 Ru at 2.49, 2 Ru at 2.50, 1 Bi at 2.51, 1 Ru at 2.57, 1 Ru at 2.58, 2 Ru at 2.59, 1 Ru at 2.61, 1 Ru at 2.62", "height_over_the_clean_slab's_outermost_atom_A": -1.11, "most_displaced_atom_of_the_slab": "Bi, by 1.56 Å, with its neighbours 1 Co at 2.51, 1 Ru at 2.76, 1 Ru at 2.79 Å", "adatom's_Bader_charge_e": -0.03, "adatom's_Hirshfeld_moment_muB": 0.0, "change_in_the_work_function_eV": 0.01, "atoms_around_the_adatom_A": "Co 0.00 0.00 0.00; Ru 1.32 0.77 -1.96; Ru -0.02 -1.56 -1.95; Ru -1.36 0.76 -1.95; Bi -0.95 -0.49 2.27; Ru 2.57 -0.02 0.12; Ru 1.27 2.24 0.12; Ru 1.29 -2.24 0.14; Ru -1.29 2.24 0.14; Ru -1.31 -2.25 0.14; Ru -2.62 0.00 0.13; Ru 2.67 -1.57 -1.93; Ru -0.02 3.10 -1.93; Ru -2.72 -1.57 -1.93; Ru -0.02 -0.01 -4.04"}, "other site 1": {"energy_over_the_lowest_site_eV": 0.199, "place": "an fcc hollow (above no atom of the second layer)", "nearest_neighbours_A": "3 Ru at 2.35", "height_over_the_clean_slab's_outermost_atom_A": 0.75, "most_displaced_atom_of_the_slab": "Bi, by 0.26 Å", "adatom's_Bader_charge_e": 0.01, "adatom's_Hirshfeld_moment_muB": 1.67, "cell's_moment_muB": 2.03, "change_in_the_work_function_eV": -0.14, "atoms_around_the_adatom_A": "Co 0.00 0.00 0.00; Ru 1.44 0.82 -1.66; Ru -1.44 0.82 -1.66; Ru 0.00 -1.67 -1.66; Bi 0.00 3.09 -0.54; Bi 2.69 -1.57 -0.56; Bi -2.70 -1.57 -0.56; Ru 0.00 1.57 -3.79; Ru 1.36 -0.80 -3.79; Ru -1.37 -0.80 -3.79"}}, "clean_surface": {"work_function_eV": {"PBEsol": 4.17, "r²SCAN+rVV10": 4.18, "RPBE": 3.93}, "largest_Hirshfeld_moment_of_an_atom_muB": {"PBEsol": 0.0, "r²SCAN+rVV10": 0.61, "RPBE": 0.0}}, "free_atom": {"moment_muB": {"PBEsol": 3.0, "r²SCAN+rVV10": 3.0, "RPBE": 3.0}}, "notes_on_the_results": {"doubts": ["The search met a structure in which the atom has gone beneath the surface, or displaced or reacted with its atoms, and which is 2.33 eV lower in PBEsol. So any barriers are those of a metastable adatom. In PBEsol that structure is the exchange's end.", "The clean slab is magnetic in r²SCAN+rVV10 (up to 0.61 μB on an atom), but not in PBEsol and RPBE. That magnetism may be an error of the functional, which its values then carry.", "The clean slab takes another structure in RPBE than in r²SCAN+rVV10, so their values are for unlike surfaces."]}, "run_times": ["r²SCAN+rVV10 relaxation of a bulk metal in the DFT code (2 atoms): 12 s on 8 vCPUs (AMD EPYC).", "r²SCAN+rVV10 relaxation of a clean slab (64 atoms): 965 s on 16 vCPUs (AMD EPYC).", "PBEsol relaxation of a bulk metal in the DFT code (2 atoms): 8 s on 8 vCPUs (AMD EPYC).", "PBEsol relaxation of a clean slab, 2 runs (64 atoms): 52 to 246 s each on 16 vCPUs (AMD EPYC).", "search for sites and paths on the learned potential PET-OMat-S v1.0.0 (65 atoms): 214 s on 8 vCPUs (AMD EPYC).", "PBEsol single points that steer the search in the DFT code, 6 runs (65 atoms): 60 to 241 s each on 16 vCPUs (AMD EPYC, Intel Xeon).", "search for sites and paths on the learned potential PET-OMat-S v1.0.0, corrected to the DFT points so far, 5 runs (65 atoms): 161 to 290 s each on 8 vCPUs (AMD EPYC, Intel Xeon).", "PBEsol points that settle a minimum, and its search for lower states, in the DFT code, 3 runs (65 atoms): 280 to 1,154 s each on 16 vCPUs (Intel Xeon).", "PBEsol points that settle a saddle, and its search for lower states, in the DFT code, 2 runs (65 atoms): 439 to 1,026 s each on 16 vCPUs (AMD EPYC, Intel Xeon).", "PBEsol single point of a clean slab, with the search for lower states, in the DFT code (64 atoms): 277 s on 16 vCPUs (AMD EPYC).", "PBEsol states of a free atom in the DFT code (1 atoms): 26 s on 8 vCPUs (AMD EPYC).", "PBEsol single points for the adatom's vibrations in the DFT code, 2 runs (65 atoms): 388 to 665 s each on 16 vCPUs (Intel Xeon).", "r²SCAN+rVV10 single point of a clean slab, with the search for lower states, in the DFT code (64 atoms): 475 s on 16 vCPUs (AMD EPYC).", "r²SCAN+rVV10 states of a free atom in the DFT code (1 atoms): 152 s on 8 vCPUs (AMD EPYC).", "r²SCAN+rVV10 points that settle a minimum, and its search for lower states, in the DFT code, 2 runs (65 atoms): 3,032 to 5,945 s each on 16 vCPUs (AMD EPYC, Intel Xeon).", "r²SCAN+rVV10 points that settle a saddle, and its search for lower states, in the DFT code, 2 runs (65 atoms): 1,726 to 3,610 s each on 16 vCPUs (AMD EPYC, Intel Xeon).", "RPBE relaxation of a bulk metal in the DFT code (2 atoms): 8 s on 8 vCPUs (AMD EPYC).", "RPBE relaxation of a clean slab, 2 runs (64 atoms): 58 to 502 s each on 16 vCPUs (AMD EPYC).", "RPBE single point of a clean slab, with the search for lower states, in the DFT code (64 atoms): 325 s on 16 vCPUs (AMD EPYC).", "RPBE states of a free atom in the DFT code (1 atoms): 30 s on 8 vCPUs (AMD EPYC).", "RPBE points that settle a minimum, and its search for lower states, in the DFT code, 2 runs (65 atoms): 455 to 771 s each on 16 vCPUs (Intel Xeon).", "RPBE points that settle a saddle, and its search for lower states, in the DFT code, 2 runs (65 atoms): 763 to 1,538 s each on 16 vCPUs (Intel Xeon).", "PBEsol points that settle a saddle, and its search for lower states, in the DFT code (65 atoms): 49 s on one H100.", "r²SCAN+rVV10 points that settle a saddle, and its search for lower states, in the DFT code (65 atoms): 187 s on one H100.", "RPBE points that settle a saddle, and its search for lower states, in the DFT code (65 atoms): 38 s on one H100."]}